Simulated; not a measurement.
{"formula": "Dy2S3", "space_group": "Pnma", "property": "relaxed structure and ground state", "method": {"name": "LDA", "program": "our DFT code", "in_general": "The crystal is relaxed with density functional theory in our DFT code, a plane-wave PAW code, using LDA, the local density approximation, with spin. DFT starts from a learned potential's guess (PET-MAD or PET-OMat) where that lies near the starting structure, and from the starting structure too where the guess goes far. A few collinear magnetic orders are tried wherever a moment survives, and the relaxation keeps the starting symmetry unless such an order lowers it. All this is at 0 K, for perfectly ordered crystals, without zero-point energy, spin–orbit coupling, a Hubbard U or long-range dispersion forces.", "caveats": ["Holding 4f in the core can leave false steps in formation energy against La and Lu, which keep it in the valence. We haven't measured them in LDA. A frozen 4f shell overstates the lanthanides' contraction. In our r²SCAN tests against measured cells, insulators' volumes were typically 2% too large with Pr or Nd and 1 to 2% too small with Dy to Tm, against 0.5% too large with Y, La or Lu.", "Its PAW files were made for PBE, and in tests two programs' LDA formation energies typically differed by 0.01 eV per atom, and by 0.02 in oxides.", "Our PAW files hold the 4f electrons of Dy in the core, as those of a trivalent ion, so its 4f moments and levels are left out unless a method treats that shell by name."]}, "notes": ["Dy is calculated as trivalent, with its 4f electrons held in the core, so their moment and levels are left out. Its PAW file is pslibrary's, regenerated by Quantum ESPRESSO 7.5's atomic code with an added f projector that was set by agreement with VASP.", "Holding 4f in the core can leave false steps in formation energy against La and Lu, which keep it in the valence. We haven't measured them in LDA. A frozen 4f shell overstates the lanthanides' contraction. In our r²SCAN tests against measured cells, insulators' volumes were typically 2% too large with Pr or Nd and 1 to 2% too small with Dy to Tm, against 0.5% too large with Y, La or Lu."], "structure": {"cell": {"a": 7.114, "b": 3.807, "c": 14.822}, "sites": [["Dy", "4c", 0.1402, 0.25, 0.2044], ["Dy", "4c", 0.2662, 0.25, 0.9573], ["S", "4c", 0.0057, 0.25, 0.3907], ["S", "4c", 0.1486, 0.25, 0.7817], ["S", "4c", 0.3764, 0.25, 0.5674]], "relaxed_in": "LDA", "starting_structure": "a measured one from the Crystallography Open Database", "before_relaxation": {"space_group": "Pnma", "cell": {"a": 7.284, "b": 3.881, "c": 15.143}, "sites": [["Dy", "4c", 0.1406, 0.25, 0.2043], ["Dy", "4c", 0.2669, 0.25, 0.9571], ["S", "4c", 0.0093, 0.25, 0.3921], ["S", "4c", 0.1499, 0.25, 0.7816], ["S", "4c", 0.3754, 0.25, 0.567]]}}, "values": {"volume_Å3_per_atom": 20.07, "density_g_per_cm3": 6.97, "formation_energy_eV_per_atom": -2.209, "band_gap_eV": 0.4, "least_direct_gap_eV": 0.4, "magnetic_order_without_4f_moments": "none"}, "measured": ["Measured at an unlisted temperature: a = 7.284 Å, b = 3.881 Å and c = 15.143 Å (Meetsma et al., Acta Crystallographica C, 1991; COD 2000171). The relaxed volume is 6.2% smaller. In the measured cell, the relaxed fractional coordinates put every atom within 0.04 Å of its measured place."], "notes_on_the_results": {"notes": ["Relaxed Dy₂S₃: space group Pnma, 20 atoms in the primitive cell, 20.07 Å³ per atom, 6.97 g/cm³", "Neighbours: Dy1 has 8 S at 2.68 to 2.96 Å. Dy2 has 7 S at 2.69 to 2.82 Å. S1 has 5 Dy at 2.69 to 2.96 Å. S2 has 5 Dy (2 at 2.68, 1 at 2.73 and 2 at 2.81 Å). S3 has 5 Dy (2 at 2.71, 2 at 2.79 and 1 at 2.80 Å). The shortest Dy–Dy distance is 3.77 Å.", "Formation energy: −2.209 eV per atom, from hcp Dy (space group P6_3/mmc) and orthorhombic S₈ (space group Fddd).", "Magnetism: no moments survive from a start with parallel spins. Dy's 4f moment is left out, since its 4f electrons are held in the core.", "Band gap (LDA): 0.40 eV, direct, at Γ."]}, "run_times": {"this_calculation": ["The learned potential PET-OMat, first guess at the structure, which DFT may not use (20 atoms): 9 s on 4 vCPUs (Intel Xeon).", "Our DFT code, LDA single point, 5 runs (20 atoms): from 15 s (30 k-points, light settings) to 32 s (96 k-points) on 4 vCPUs (Intel Xeon), summing to 2.2 min.", "Our DFT code, LDA relaxation (20 atoms, 60 k-points, 6 steps): 34 s on 16 vCPUs (Intel Xeon).", "Our DFT code, LDA single point with band energies (20 atoms, 64 k-points, bands at 84 k-points): 8 s on 16 vCPUs (AMD EPYC).", "Our DFT code, LDA single point with band energies, 2 runs (20 atoms, 64 k-points): 20 s (bands at 12 k-points) and 22 s (bands at 9 k-points) on 4 vCPUs (Intel Xeon).", "Together these used 23 vCPU-minutes."]}}